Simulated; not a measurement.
{"formula": "Rb3As", "space_group": "P6_3/mmc", "property": "phonon spectrum", "method": {"name": "harmonic phonons by finite displacements in r²SCAN+rVV10", "program": "Our DFT code for the forces and phonopy 4.13 for the interpolation, with our own scripts for the force constants and sums", "known_error": "In our tests of r²SCAN, 11 of 136 crystals with a measured structure had an imaginary mode, and in 7 crystals whose lowest mode was at 20i to 73i cm⁻¹, VASP's lay within 9 cm⁻¹ of it."}, "notes": ["The band gap in r²SCAN+rVV10 is too small for Born charges, so the LO–TO splitting is left out near Γ, and the top of each band of modes may be too low. So may the highest frequency, and any gap between the bands may be too wide or not be real.", "The zone's boundary is listed only where a wave doubles the cell.", "A negative frequency is an imaginary one."], "caution": "Some of these results are doubtful; see the notes after them.", "values": {"has_imaginary_modes": null, "highest_frequency_cm-1": 118, "optical_frequencies_at_gamma_cm-1": [34, 36, 36, 38, 40, 40, 60, 60, 64, 66, 66, 69, 69, 91, 93, 96, 104, 107, 107, 107, 107], "frequencies_at_zone_boundary_cm-1": {"M": [7, 11, 32, 32, 34, 38, 41, 45, 53, 61, 64, 65, 73, 75, 77, 88, 90, 93, 96, 100, 103, 106, 107, 108], "L": [16, 16, 32, 32, 42, 42, 45, 45, 54, 54, 70, 70, 71, 71, 72, 72, 82, 82, 104, 104, 107, 107, 110, 110], "A": [18, 18, 18, 18, 35, 35, 54, 54, 54, 54, 56, 56, 68, 68, 68, 68, 81, 81, 107, 107, 107, 107, 117, 117]}, "dispersion_cm-1": {"(ζ, 0, 0)": {"ζ = 0": [0, 0, 0, 34, 36, 36, 38, 40, 40, 60, 60, 64, 66, 66, 69, 69, 91, 93, 96, 104, 107, 107, 107, 107], "ζ = 1/8*": [8, 10, 22, 29, 32, 36, 38, 42, 45, 61, 61, 63, 65, 66, 72, 73, 91, 93, 95, 103, 107, 107, 107, 108], "ζ = 1/4*": [14, 19, 20, 27, 36, 37, 41, 45, 49, 59, 63, 63, 66, 71, 74, 80, 91, 93, 93, 99, 106, 107, 108, 109], "ζ = 3/8*": [9, 16, 28, 29, 33, 40, 42, 46, 55, 57, 64, 64, 71, 75, 75, 86, 90, 94, 95, 97, 106, 106, 107, 109], "ζ = 1/2": [7, 11, 32, 32, 34, 38, 41, 45, 53, 61, 64, 65, 73, 75, 77, 88, 90, 93, 96, 100, 103, 106, 107, 108]}, "(ζ, ζ, 0)": {"ζ = 0": [0, 0, 0, 34, 36, 36, 38, 40, 40, 60, 60, 64, 66, 66, 69, 69, 91, 93, 96, 104, 107, 107, 107, 107], "ζ = 1/6*": [18, 19, 20, 25, 38, 39, 42, 45, 52, 58, 62, 64, 67, 72, 77, 82, 90, 93, 93, 98, 106, 107, 108, 109], "ζ = 1/4*": [-8, 19, 24, 36, 36, 42, 43, 44, 56, 63, 64, 66, 66, 77, 85, 88, 90, 92, 93, 93, 102, 103, 108, 110], "ζ = 1/3": [-16, 24, 29, 29, 40, 40, 42, 44, 64, 64, 66, 66, 71, 78, 91, 91, 91, 91, 95, 95, 95, 100, 108, 108], "ζ = 1/2": [7, 11, 32, 32, 34, 38, 41, 45, 53, 61, 64, 65, 73, 75, 77, 88, 90, 93, 96, 100, 103, 106, 107, 108]}, "(0, 0, ζ)": {"ζ = 0": [0, 0, 0, 34, 36, 36, 38, 40, 40, 60, 60, 64, 66, 66, 69, 69, 91, 93, 96, 104, 107, 107, 107, 107], "ζ = 1/8*": [4, 4, 12, 33, 33, 37, 38, 43, 43, 60, 60, 64, 66, 66, 69, 69, 89, 90, 97, 107, 107, 107, 107, 110], "ζ = 1/4*": [9, 9, 22, 28, 28, 38, 43, 47, 47, 58, 58, 65, 67, 67, 69, 69, 83, 86, 104, 107, 107, 107, 107, 115], "ζ = 3/8*": [13, 13, 23, 23, 30, 37, 49, 50, 50, 56, 56, 63, 67, 67, 68, 68, 80, 84, 107, 107, 107, 107, 111, 118], "ζ = 1/2": [18, 18, 18, 18, 35, 35, 54, 54, 54, 54, 56, 56, 68, 68, 68, 68, 81, 81, 107, 107, 107, 107, 117, 117]}}, "density_of_states": {"bin_width_cm-1": 10, "percent_of_modes": [1, 6, 5, 9, 13, 7, 12, 12, 8, 7, 17, 3], "percent_imaginary": 0.5}, "mean_frequency_cm-1": null, "zero_point_energy_meV_per_atom": null, "vibrational_entropy_J_per_K_mol_atoms": null, "isochoric_heat_capacity_J_per_K_mol_atoms": null}, "structure": {"cell": {"a": 6.023, "c": 10.624}, "sites": [["Rb", "2b", 0, 0, 0.25], ["Rb", "4f", "1/3", "2/3", 0.5818], ["As", "2c", "1/3", "2/3", 0.25]], "relaxed_in": "r²SCAN+rVV10", "starting_structure": "a calculated one from the Materials Project"}, "ground_state": {"method": "r²SCAN+rVV10", "program": "our DFT code", "energy_above_hull_meV_per_atom": 0, "magnetic_order": "none"}, "notes_on_the_results": {"notes": ["The force constants are from frozen waves at 4 distinct wavevectors, on a superlattice that is at least 12 Å across. The softest waves were calculated again with more k-points. One more wave was calculated, where the interpolation was imaginary.", "With so small a gap the electrons are smeared by 0.15 eV, as a metal's are, which can put some of them across it.", "It isn't settled whether any mode is imaginary. The lowest calculated mode is 16i cm⁻¹ at K. That mode's stiffness is within the calculation's noise of zero. It has 100% of its kinetic energy on Rb. Rb moves furthest.", "The sums over the modes don't count as values, since they need every mode to be real, which is in doubt. With every imaginary mode, which is 0.5% of all, taken as a real one of the same size, the sums over the zone give a mean frequency of 67 cm⁻¹, a zero-point energy of 12.4 meV per atom, and at 298 K an entropy of 56.8 and a heat capacity of 24.7 J/(K·mol of atoms).", "The dispersion's lines are in the reciprocal axes of the conventional cell, and run from Γ up to the wave that doubles the primitive cell. A point with * is interpolated, which is least sure for the lowest branches, and can make a real mode imaginary. Here the interpolation may well make the lowest modes too soft. Without the LO–TO splitting, its longitudinal modes may be too low at ζ = 0, and any interpolated point is less sure.", "The remaining notes are on the crystal's structure and ground state.", "In r²SCAN+rVV10, a gap as narrow as this crystal's is often half the real one, or less."]}, "run_times": {"this_property": ["Our DFT code, r²SCAN+rVV10 single point, 2 runs (8 atoms): 26 s (384 k-points) and 26 s (375 k-points) on 4 vCPUs (AMD EPYC).", "Our DFT code, r²SCAN+rVV10 single point, 31 runs: from 17 s (8 atoms, 864 k-points) to 2.6 min (16 atoms, 432 k-points) on 16 vCPUs, summing to 47 min.", "phonopy, phonon spectrum and thermal properties from given force constants (8 atoms): 2 s on 4 vCPUs (Intel Xeon).", "phonopy, phonon density of states from given force constants (8 atoms): 1 s on 4 vCPUs (Intel Xeon).", "phonopy, phonon dispersion from given force constants (8 atoms): 2 s on 4 vCPUs (Intel Xeon).", "Together these used 12 vCPU-hours."]}}